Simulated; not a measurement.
{"formula": "LaRh", "space_group": "Cmcm", "property": "relaxed structure and ground state", "method": {"name": "r²SCAN", "program": "dft", "in_general": "The crystal is relaxed with density functional theory in a plane-wave PAW code, using r²SCAN, a meta-GGA functional, with spin. DFT starts from a learned potential's guess (PET-MAD or PET-OMat) where that lies near the starting structure, and from the starting structure too where the guess goes far. A few collinear magnetic orders are tried wherever a moment survives, and the relaxation keeps the starting symmetry unless such an order lowers it. All this is at 0 K, for perfectly ordered crystals, without zero-point energy, spin–orbit coupling, a Hubbard U or long-range dispersion forces."}, "values": {"volume_Å3_per_atom": 23.62, "density_g_per_cm3": 8.5, "formation_energy_eV_per_atom": -0.768, "cohesive_energy_eV_per_atom": 5.45, "band_gap_eV": 0.0, "magnetic_order": "none"}, "structure": {"cell": {"a": 3.972, "b": 11.518, "c": 4.13}, "sites": [["La", "4c", 0, 0.1383, 0.25], ["Rh", "4c", 0, 0.4118, 0.25]], "relaxed_in": "r²SCAN", "starting_structure": "a calculated one from the Materials Project", "before_relaxation": {"space_group": "Cmcm", "cell": {"a": 3.965, "b": 11.485, "c": 4.148}, "sites": [["La", "4c", 0, 0.1386, 0.25], ["Rh", "4c", 0, 0.4116, 0.25]]}}, "notes_on_the_results": {"notes": ["Relaxed LaRh: space group Cmcm, 4 atoms in the primitive cell, 23.62 Å³ per atom, 8.50 g/cm³", "Neighbours: La has 7 Rh (4 at 2.92, 1 at 3.15 and 2 at 3.28 Å) and 8 La (2 at 3.80, 4 at 3.85 and 2 at 3.97 Å). Rh has 2 Rh at 2.90 Å and 7 La (4 at 2.92, 1 at 3.15 and 2 at 3.28 Å).", "Formation energy: −0.768 eV per atom, from double hcp La (space group P6_3/mmc) and fcc Rh (space group Fm-3m).", "Cohesive energy: 5.45 eV per atom, from free atoms. The elements' own are La 3.93, Rh 5.44. The calculated values leave out spin–orbit coupling, which lowers the cohesive energy of this crystal by 0.13 eV per atom, to 5.32. That estimate has only the changes in the elements' own cohesive energies.", "Magnetism: no moments. No lower state came from starting with parallel spins.", "Band gap (r²SCAN): none, so it is a metal. The density of states at the Fermi level, averaged over about 0.1 eV, is 0.34 per eV per atom."]}, "run_times": {"this_calculation": ["r²SCAN single point, 4 runs (4 atoms): from 5 s (324 k-points, light settings) to 10 s (324 k-points, spin-polarised, light settings) on 4 vCPUs (AMD EPYC), summing to 32 s.", "r²SCAN relaxation (4 atoms, 400 k-points, 7 steps): 17 s on 4 vCPUs (AMD EPYC).", "r²SCAN relaxation (4 atoms, 2,304 k-points, 6 steps): 17 s on 16 vCPUs (AMD EPYC).", "r²SCAN single point with band energies (4 atoms, 480 k-points, bands at 358 k-points): 16 s on 4 vCPUs (AMD EPYC).", "Together these used 8.9 vCPU-minutes."]}}